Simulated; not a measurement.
{"formula": "K2VBr5", "space_group": "C2", "property": "relaxed structure and formation energy", "method": {"name": "r²SCAN+U+rVV10 (U = 1 eV on V)", "program": "dft", "known_error": "On oxides and halides with a U in our tests, it missed measured formation enthalpies by 0.03 eV per atom and volumes by 2% on average. Its competing phases and elements may have used any of our builds. Put on one zero, their energies agreed within 0.13 meV per atom in nine of ten, but about one magnetic run in fifty ended in another state."}, "notes": ["A learned potential took the relaxation's first steps, and DFT finished it. No distortion of lower symmetry was looked for, except any that an order of spins or orbitals brings, so the crystal may be unstable against one.", "The hull is built from a list of measured and predicted phases of these elements, in the same method. Most of those were relaxed by a learned potential and then loosely by DFT, which in a few left the potential's cell as it was.", "The energies of the metals with a U, and of O₂, F₂ and Cl₂, each have a shift that is fitted to measured formation enthalpies.", "A label such as Br1 counts that element's sites, in the structure's order.", "The formation energy is relative to bcc K, V's fitted energy and solid Br₂.", "Our list of phases has no other structure of this formula, so none was compared.", "Its gap is called direct or indirect in the zone of the magnetic cell, which is twice as large as the crystal's primitive cell and folds its bands.", "In our tests on five chlorides and bromides, the gap in r²SCAN with a U was up to 1.5 eV too narrow.", "r²SCAN+U+rVV10 can choose the wrong magnetic order, or give one to a crystal that really has none."], "caution": "Some of these results are doubtful; see the notes after them.", "values": {"formation_energy_eV_per_atom": -1.459, "energy_above_hull_meV_per_atom": 64, "band_gap_eV": 1.86, "gap_is_direct": false, "least_direct_gap_eV": 1.9, "density_g_per_cm3": 3.09, "volume_Å3_per_atom": 35.54, "magnetic_order": "antiferromagnetic", "kind_of_order_is_decided_in_this_method": true, "net_moment_μB_per_formula_unit": 0.0, "dimensions_of_bonding": 3, "is_polar": true, "nearest_neighbours_Å": {"V–Br": 2.4, "K–Br": 3.22}, "neighbours": {"K": "8 Br (6 at 3.22 to 3.42 and 2 at 4.13 to 4.14 Å) [1 more Br at 4.31 Å]", "V": "5 Br (2 at 2.40, 1 at 2.41 and 2 at 2.61 Å) [VBr₅ trigonal bipyramid]", "Br1": "1 V at 2.41 Å and 2 K at 3.22 Å", "Br2": "1 V at 2.40 Å and 2 K at 3.34 and 3.39 Å", "Br3": "1 V at 2.61 Å and 4 K (3 at 3.34 to 3.42 and 1 at 4.13 Å)"}, "lowest_mixture_of_other_formulas": [{"formula": "K3V2Br9", "space_group": "P6_3/m", "share_of_atoms": 0.583, "formation_energy_eV_per_atom": -1.456, "structure_is_by_analogy": true}, {"formula": "K3VBr6", "space_group": "R-3c", "share_of_atoms": 0.417, "formation_energy_eV_per_atom": -1.616, "structure_is_by_analogy": true}], "energy_above_that_mixture_meV_per_atom": 64}, "structure": {"cell": {"a": 13.434, "b": 6.688, "c": 7.529, "beta": 122.8}, "sites": [["K", "4c", 0.2285, 0, 0.7453], ["V", "2a", 0, -0.0088, 0], ["Br", "2a", 0, 0.3509, 0], ["Br", "4c", 0.014, 0.8065, 0.2866], ["Br", "4c", 0.2304, -0.0062, 0.1992]], "relaxed_in": "r²SCAN+U+rVV10 (U = 1 eV on V)", "before_relaxation": {"source": "a calculated one from the Alexandria database", "space_group": "C2", "cell": {"a": 14.058, "b": 6.72, "c": 7.954, "beta": 123.1}, "sites": [["K", "4c", 0.2277, 0, 0.7605], ["V", "2a", 0, 0.0079, 0], ["Br", "2a", 0, 0.3663, 0], ["Br", "4c", 0.0209, 0.8437, 0.2905], ["Br", "4c", 0.22, 0.0001, 0.1774]]}}, "notes_on_the_results": {"notes": ["Occupations of the d shells' natural orbitals, out of 1 for each spin, with U = 1 eV on V: V, majority 0.99 × 2, 0.28, 0.27 × 2 and minority 0.23, 0.18, 0.17, 0.06 × 2.", "The electrons with a U may settle in several states, and this is the lowest that a search found in this cell."]}, "run_times": {"relaxation_and_ground_state": ["The learned potential PET-OMat, first guess at the structure, which DFT may not use (8 atoms): 9 s on 4 vCPUs (Intel Xeon).", "r²SCAN+U+rVV10 single point, 12 runs: from 10 s (8 atoms, 3×3×3 k-mesh, light settings) to 28 s (16 atoms, 15 k-points, spin-polarised, light settings) on 4 vCPUs (Intel Xeon), summing to 3.7 min.", "r²SCAN+U+rVV10 single point, 3 runs (16 atoms, 18 k-points, spin-polarised, light settings): 7 to 10 s each on 16 vCPUs (Intel Xeon), summing to 26 s.", "r²SCAN+U+rVV10 search for the lowest filling of the orbitals, 2 runs (spin-polarised, light settings): 37 s (16 atoms, 9 k-points) and 54 s (8 atoms, 12 k-points) on 4 vCPUs (Intel Xeon).", "r²SCAN+U+rVV10 relaxation, 4 runs (spin-polarised): from 15 s (8 atoms, 36 k-points, 7 steps) to 24 s (16 atoms, 72 k-points, 2 steps) on 16 vCPUs (Intel Xeon), summing to 78 s.", "r²SCAN+U+rVV10 single point with band energies, 2 runs (16 atoms, 72 k-points, spin-polarised): 31 s (bands at 55 k-points) and 46 s (bands at 46 k-points) on 16 vCPUs (Intel Xeon).", "Together these used 70 vCPU-minutes."]}}